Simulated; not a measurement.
{"title": "Diffusion of Cu through orthorhombic MoN, by Mo vacancies", "series": ["Cu in conducting nitrides, on a metal's site", "Guests in orthorhombic MoN, on the Mo site"], "method": "Plane-wave PAW DFT in our DFT code, in a neutral periodic cell of the ideal crystal, of fixed size, at 0 K, with no zero-point energy or spin–orbit coupling. The learned potential PET-OMat-S 1.0 proposed starting structures, and gives none of the values. r²SCAN relaxed them with quicker settings: a 2×2×2 k-mesh, a smearing of 0.2 eV, coarser grids, larger cores for a host's late metals, and plane waves that fade out around 390 eV. r²SCAN's energies are single points at those structures, on a 7×7×6 mesh (interpolated from a coarser one) with that cutoff at 510 eV and a search for lower electronic and magnetic states, and are extrapolated from a smearing of 0.1 eV to none. PBEsol, RPBE and optB86b-vdW gave single points on the coarse mesh, with spin only where r²SCAN has moments and with those structures stretched to each one's own lattice, and take r²SCAN's correction for the mesh. ", "search": "The potential found 21 forms and tried 117 paths between them. r²SCAN then made 22 relaxations, screened the saddles that could matter by single points, and made 24 climbing-image elastic bands, from bent starts. No saddle's vibrations were calculated. The search allows one vacancy, within 4.8 Å of the guest, and at most one host atom on a wrong site, so it leaves out clusters of vacancies. This is diffusion through the perfect lattice, while in a real film grain boundaries are often much faster.", "definitions": "The migration barrier is the highest saddle of the lowest path found on which the guest can travel without end, over the defect's lowest form. The pair has to travel as a whole, so the vacancy must also get round the guest, or leave it and come back. A binding energy is positive where the two attract. The activation energies are the highest saddle over the lone guest on its site, with and without the cost of making the vacancy, and hold at low temperature while few guests are paired. But where a vacancy costs less than the binding energy, most guests on these sites are paired in equilibrium, so the one with equilibrium vacancies counts from the pair, and equals the migration barrier. Clusters aren't allowed for. A guest that prefers another sort of site has to pay that difference too. A removed host atom goes to a reservoir at either of two limits. Each is where the host meets that pure element (body-centred cubic Mo; N₂ gas) or, if that comes first, where the other element's vacancies cost nothing. Each method has its own limits, which are named as in r²SCAN. These are outer bounds, which ignore antisites, the host's other compounds and any that the guest would form. A relaxation volume is by how much the defect would swell the crystal at a fixed shape (which the bulk modulus also assumes), and directions are on the conventional cell's three axes.", "known_errors": "Against measurements, the main method's activation energies with equilibrium vacancies, taken at a pure element's chemical potential or midway between the two and not at these records' narrower limits, were 51% off on average (2.25 eV, and at worst 101% too high, for Mo in MoSi₂) for 10 cases in TiC, ZrC, NbC, NiAl, MoSi₂, TiSi₂, CoSi₂ and TiN, and 9 were too high. That misses our mark for the values. The other functionals erred alike. The cell's size and the search's limits explain a part. The rest, which wasn't tested, is probably that real samples are off stoichiometry, and diffuse by clusters of defects or along boundaries. So diffusion in a real film may be many decades faster. The barrier wasn't checked apart from the other terms. In tests, a final mesh 1.6 times as dense moved 9 barriers by 0.01 eV on average (0.4% of their size, and 0.03 eV at most), and 21 vacancies' formation energies by 0.03 eV on average (1.4% of their size, and 0.13 eV at most). Cells of twice the size moved 14 barriers by 0.09 eV on average (3.0% of their size, and 0.39 eV at most), and 12 vacancies' formation energies by 0.07 eV on average (2.3% of their size, and 0.29 eV at most). VASP in our DFT code's place moved 7 barriers by 0.01 eV on average (0.3% of their size, and 0.02 eV at most), and 4 vacancies' formation energies by 0.01 eV on average (0.3% of their size, and 0.02 eV at most). The search can miss a lower path or form. Of 53 routes that a test searched again, twice as hard and with other potentials, 4 ended with a saddle or a resting form over 0.1 eV lower, and 2 with one that much higher, by up to 23% of the barrier. Binding energies are less sure in proportion. The denser mesh moved 7 of them by 0.03 eV on average (9% of their size, and 0.06 eV at most), and the larger cells moved 10 by 0.04 eV (10%, and 0.14 eV at most).", "doubts": ["Some of these results are doubtful; see the notes after them."], "host": {"name": "orthorhombic MoN", "structure": "MnP type, a distortion of the NiAs stacking, as a model of the hexagonal δ phase, which is unstable at 0 K in r²SCAN", "space_group": "Pnma (62)", "r²SCAN lattice constants, Å": [5.619, 2.854, 5.016], "r²SCAN bulk modulus, GPa": 355, "supercell": "96 sites, at least 10.24 Å from their images", "formation energy, eV per atom": {"r²SCAN": -0.51, "PBEsol": -0.61, "RPBE": -0.22, "optB86b-vdW": -0.59}, "r²SCAN mean Bader charges, e": {"Mo": 1.48, "N": -1.48}, "r²SCAN chemical potentials, in eV from the pure elements'": {"Mo-rich": {"Mo": 0.0, "N": -1.03}, "N-rich": {"Mo": -1.03, "N": 0.0}}}, "values": {"migration barrier, eV": {"r²SCAN": 2.55, "PBEsol": 2.82, "RPBE": 2.59, "optB86b-vdW": 2.71}, "vacancy's formation energy, eV": {"against pure Mo": {"r²SCAN": 1.04, "PBEsol": 1.07, "RPBE": 0.53, "optB86b-vdW": 1.07}, "Mo-rich": {"r²SCAN": 1.04, "PBEsol": 1.07, "RPBE": 0.53, "optB86b-vdW": 1.07}, "N-rich": {"r²SCAN": 0.01, "PBEsol": 0.0, "RPBE": 0.09, "optB86b-vdW": 0.0}}, "activation energy with equilibrium vacancies, eV": {"Mo-rich": {"r²SCAN": 3.27, "PBEsol": 3.68, "RPBE": 2.79, "optB86b-vdW": 3.56}, "N-rich": {"r²SCAN": 2.55, "PBEsol": 2.82, "RPBE": 2.59, "optB86b-vdW": 2.71}}, "binding energy of the lowest pair, eV": {"r²SCAN": 0.31, "PBEsol": 0.2, "RPBE": 0.32, "optB86b-vdW": 0.23}, "activation energy at a fixed concentration of vacancies, eV": {"r²SCAN": 2.23, "PBEsol": 2.61, "RPBE": 2.26, "optB86b-vdW": 2.48}, "r²SCAN binding energy of a pair 4.01 Å apart, partly with the quicker settings, eV": -0.08, "the path's highest hop that moves the guest": {"in which": "an atom of Mo moves 1.78 Å and the guest moves 1.37 Å", "its top over the lowest pair, eV": {"r²SCAN": 2.55, "PBEsol": 2.82, "RPBE": 2.59, "optB86b-vdW": 2.71}}, "directions": "That barrier is for travel along [0 1 0] or any equivalent. A vacancy that goes further than 4.8 Å from the guest wasn't tried, and might open more directions at that barrier.", "migration barrier within the (1 0 0) plane or any equivalent (an upper bound), eV": {"r²SCAN": 2.88, "PBEsol": 3.07, "RPBE": 2.78, "optB86b-vdW": 2.97}, "migration barrier in all three dimensions (an upper bound), eV": {"r²SCAN": 3.12, "PBEsol": 3.33, "RPBE": 3.04, "optB86b-vdW": 3.23}, "agreement": "r²SCAN, PBEsol, RPBE and optB86b-vdW put the migration barrier from 2.55 to 2.82 eV, a spread of 11% of r²SCAN's value."}, "rates": {"about": "Each is log₁₀ of a rate in s⁻¹, as ν exp(−E/kT) with that functional's energy. ν is 5.5 THz, the frequency in a sine-shaped well of the limiting hop's r²SCAN height, length and mass. That leaves out the entropy and the number of equivalent hops, which can add two or more decades, and an error of 0.1 eV is 0.75 decades at 400 °C.", "one pair's passages over the highest saddle": {"100 °C": {"r²SCAN": -21.6, "PBEsol": -25.3, "RPBE": -22.2, "optB86b-vdW": -23.9}, "400 °C": {"r²SCAN": -6.3, "PBEsol": -8.4, "RPBE": -6.6, "optB86b-vdW": -7.5}, "800 °C": {"r²SCAN": 0.8, "PBEsol": -0.5, "RPBE": 0.6, "optB86b-vdW": 0.0}}}, "the lowest form, in r²SCAN": {"form": "The guest is on a site of Mo, 0.69 Å from its centre. Empty site: Mo (2.0 Å from the guest).", "guest's nearest atoms' distances, Å": {"N": [1.94, 1.94, 2.27, 2.36]}, "guest's Bader charge, e": 0.75, "guest's Bader volume, Å³": 10.3, "guest's moment, μB": 0.0, "relaxation volume, Å³": -4.8, "atoms around the guest (x y z from it, Å)": "N -1.60 -1.09 0.12; N 1.58 0.47 1.02; N 1.30 -1.05 -1.54; N -1.47 1.83 0.19; Mo 0.00 1.95 1.75; Mo -0.01 -2.57 -0.59; N 1.34 1.86 -1.54; N -1.39 0.42 -2.45; Mo 2.69 0.41 -0.85; Mo -2.75 0.46 -0.84; N 1.46 -2.43 0.95; N -1.34 0.45 2.67; Mo -0.01 3.28 -0.56; Mo 0.00 -1.05 -3.31; Mo -2.68 -1.01 1.97"}, "the highest saddle, in r²SCAN": {"on a hop in which": "an atom of Mo moves 1.78 Å and the guest moves 1.37 Å", "guest's nearest atoms' distances, Å": {"N": [2.01, 2.04, 2.14, 2.28, 2.45, 2.51], "Mo": [2.55, 2.59]}, "guest's Bader charge, e": 0.68, "guest's Bader volume, Å³": 8.9, "guest's moment, μB": 0.02, "relaxation volume, Å³": -2.9, "atoms around the guest (x y z from it, Å)": "N 1.46 1.13 -0.80; N -1.43 1.11 0.95; N -1.27 -0.35 -1.68; N 1.47 -0.39 1.70; N 1.37 -1.86 -0.81; N -1.55 -1.74 0.94; Mo 0.25 -2.42 0.76; Mo 0.08 2.58 0.19; Mo 0.08 1.16 2.46; Mo -2.72 -0.33 -0.09; Mo 2.80 -0.40 -0.09; Mo 0.10 1.13 -2.62; Mo 0.07 -1.86 -2.57; N -1.22 2.51 -1.59; N 1.60 2.50 1.71"}, "path": {"about": "Energies here are r²SCAN's with the quicker settings, over form A, which is the lowest with the final ones. These hops can be repeated without end, and each round advances the guest by 1.43 Å along [0 1 0] on average.", "forms": {"A": {"energy, eV": 0.0, "form": "The guest is on a site of Mo, 0.69 Å from its centre. Empty site: Mo (2.0 Å from the guest)."}, "B": {"energy, eV": 1.61, "form": "The guest lies off the sites, 0.71 Å from the nearest. Empty or shared sites: Mo (0.7 Å from the guest), Mo (3.3 Å from the guest), Mo (3.4 Å from the guest). An atom of Mo (2.5 Å from the guest) lies off the sites, 1.91 Å from an atom of N."}, "C": {"energy, eV": 0.37, "form": "The guest is on a site of Mo, 0.58 Å from its centre. Empty site: Mo (2.3 Å from the guest)."}}, "hops": [{"from": "A", "to": "B", "in which": "an atom of Mo moves 1.78 Å and the guest moves 1.37 Å", "top, eV": 2.64}, {"from": "B", "to": "C", "in which": "an atom of Mo moves 1.65 Å and the guest moves 1.13 Å", "top, eV": 2.38}, {"from": "C", "to": "C", "in which": "the guest moves 1.72 Å", "top, eV": 0.54}, {"from": "C", "to": "B", "in which": "an atom of Mo moves 1.65 Å and the guest moves 1.13 Å", "top, eV": 2.38}, {"from": "B", "to": "A", "in which": "an atom of Mo moves 1.78 Å and the guest moves 1.37 Å", "top, eV": 2.64}, {"from": "A", "to": "A", "in which": "the guest moves 1.27 Å", "top, eV": 0.06}]}, "notes_on_the_results": {"doubts": ["With the quicker settings the perfect supercell distorts by itself, and gains 0.07 eV. Its defects may distort it differently, so their energies are uncertain by about that much.", "The final run for the highest saddle fell 0.11 eV into another electronic or magnetic state, and the atoms weren't relaxed again.", "The final run for another saddle fell 0.18 eV into another electronic or magnetic state, and the atoms weren't relaxed again."]}, "run_times": ["r²SCAN relaxation of the perfect supercell, in our DFT code (96 atoms): 48 s on 16 vCPUs (AMD EPYC).", "r²SCAN single points at the full cutoff, on the fine mesh with a search for lower electronic states, and on the coarse mesh, in our DFT code, 11 runs (95 to 96 atoms): 509 to 1,161 s each on 16 vCPUs (AMD EPYC).", "single points in PBEsol, RPBE, optB86b-vdW, in our DFT code, 4 runs (95 to 96 atoms): 63 to 7,339 s each on 8 vCPUs (AMD EPYC, Intel Xeon).", "relaxations of a reference crystal or molecule in each functional, in our DFT code, 8 runs (1 to 8 atoms): 6 to 66 s each on 8 vCPUs (AMD EPYC).", "a search for forms and paths with the learned potential PET-OMat-S 1.0, which only proposes structures (95 atoms): 1,119 s on 8 vCPUs (AMD EPYC).", "a stretch of the search for the lowest path, which is many r²SCAN relaxations and elastic bands, in our DFT code, 4 runs (95 atoms): 4 to 3,084 s each on 16 vCPUs (AMD EPYC).", "single points in HSE06, in our DFT code (95 atoms): 81 s on one H200.", "a search for single sites' forms with the learned potential PET-OMat-S 1.0, which only proposes structures, 2 runs (95 to 96 atoms): 50 to 493 s each on 4 vCPUs (AMD EPYC, Intel Xeon).", "r²SCAN relaxations of one site, in our DFT code, 2 runs (95 to 96 atoms): 68 to 117 s each on 8 vCPUs (AMD EPYC, Intel Xeon)."]}